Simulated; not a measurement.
{"formula": "Rh2PdSb", "space_group": "I4/mmm", "property": "Bader charges", "method": {"name": "r²SCAN, with Bader's analysis of the density", "program": "our DFT code", "known_error": "In our tests on over 100 crystals, our DFT code's and VASP's mean charges of an element differed by 0.01 e in the median, and by about 0.3 e at most, in perchlorates, where our DFT code's match a calculation with all the electrons."}, "notes": ["A Bader charge is not an oxidation state: in a salt it's usually smaller, and in an alloy it also counts how the atoms share the space.", "Our own script averages the atoms' charges, and gives any maximum of the density on a bond between two like atoms of a non-metal or metalloid to those atoms.", "Electrons between the atoms, as in an electride, count as an atom's unless the density has a maximum there.", "The values leave out spin–orbit coupling."], "structure": {"cell": {"a": 4.16, "c": 7.135}, "sites": [["Rh", "4d", 0, 0.5, 0.25], ["Pd", "2a", 0, 0, 0], ["Sb", "2b", 0, 0, 0.5]], "relaxed_in": "r²SCAN", "starting_structure": "a calculated one from the Alexandria database"}, "values": {"mean_charges_e": {"Rh": -0.24, "Pd": -0.17, "Sb": 0.65}, "mean_basin_volumes_Å3": {"Rh": 15.4, "Pd": 14.8, "Sb": 16.1}}, "ground_state": {"method": "r²SCAN", "program": "our DFT code", "energy_above_hull_meV_per_atom": 64, "magnetic_order": "none"}, "run_times": {"this_property": ["Our DFT code, r²SCAN single point with Bader charges (4 atoms, 3,456 k-points): 25 s on 4 vCPUs (AMD EPYC)."]}}